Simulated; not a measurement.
{"formula": "ScS", "space_group": "P6_3/mmc", "property": "electric field gradients and quadrupole couplings", "method": {"name": "r²SCAN", "program": "dft", "known_error": "In our tests on 74 crystals, 83 quadrupole couplings of various elements lay typically 10% from the measured ones, and within 25% four times in five, though small ones can be far off."}, "notes": ["The gradients are for atoms at rest. Vzz is the tensor's principal value of largest size. A coupling is the size of eQVzz/h, for the isotope's tabulated quadrupole moment Q (Stone, IAEA, INDC(NDS)-0833, 2021)."], "caution": "Some of these results are doubtful; see the notes after them.", "structure": {"cell": {"a": 3.623, "c": 6.347}, "sites": [["Sc", "2a", 0, 0, 0], ["S", "2c", "1/3", "2/3", 0.25]], "relaxed_in": "r²SCAN", "starting_structure": "a calculated one from the Alexandria database"}, "values": {"sites": {"Sc": {"Vzz_1e21_V_per_m2": -2.96, "asymmetry": 0.0, "Vzz_axis": "along c", "isotope": "45Sc", "quadrupole_coupling_size_MHz": 15.8, "highest_NQR_line_MHz": 3.38}, "S": {"Vzz_1e21_V_per_m2": 1.79, "asymmetry": 0.0, "isotope": "33S", "quadrupole_coupling_size_MHz": 3.01, "highest_NQR_line_MHz": 1.5}}}, "ground_state": {"method": "r²SCAN", "program": "dft", "energy_above_hull_meV_per_atom": 60, "magnetic_order": "none"}, "notes_on_the_results": {"notes": ["At S, a coarser mesh of k-points may change the gradient by up to a quarter, or by 0.04 × 10²¹ V/m² where it is small.", "The remaining notes are on the crystal's structure and ground state.", "The crystal lies 60 meV per atom above another structure of this formula, one built by analogy with a form of ScTe, in space group P6_3/mmc too but with its atoms arranged differently.", "Another structure of this formula, one from the Materials Project in space group Fm-3m, lies 45 meV per atom below the crystal."]}, "run_times": {"this_property": ["r²SCAN single point with electric field gradients (4 atoms, 17,298 k-points): 8 s on 16 vCPUs (AMD EPYC).", "r²SCAN single point with electric field gradients (4 atoms, 6,877 k-points): 10 s on 4 vCPUs (AMD EPYC).", "Together these used 2.8 vCPU-minutes."]}}